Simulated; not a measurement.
{"formula": "HfAuZn", "space_group": "P-6m2", "property": "electric field gradients and quadrupole couplings", "method": {"name": "r²SCAN", "program": "dft", "known_error": "These runs use's own PAW data, which differ from the ground state's."}, "notes": ["The gradients are for atoms at rest. Vzz is the tensor's principal value of largest size. A coupling is the size of eQVzz/h, for the isotope's tabulated quadrupole moment Q (Stone, IAEA, INDC(NDS)-0833, 2021).", "Spin–orbit coupling is left out, which can move the gradients at and beside Hf and Au. In our tests it moved some heavy elements' by next to nothing, and Bi's in Bi₂Se₃ by over half."], "caution": "Some of these results are doubtful; see the notes after them.", "structure": {"cell": {"a": 4.47, "c": 3.019}, "sites": [["Hf", "1a", 0, 0, 0], ["Au", "1d", "1/3", "2/3", 0.5], ["Zn", "1f", "2/3", "1/3", 0.5]], "relaxed_in": "r²SCAN", "starting_structure": "a calculated one from the Alexandria database"}, "values": {"sites": {"Hf": {"Vzz_1e21_V_per_m2": -14.8, "asymmetry": 0.0, "isotope": "177Hf", "quadrupole_coupling_size_MHz": 1209, "highest_NQR_line_MHz": 259}, "Au": {"Vzz_1e21_V_per_m2": 30.9, "asymmetry": 0.0, "Vzz_axis": "along c", "isotope": "197Au", "quadrupole_coupling_size_MHz": 409, "highest_NQR_line_MHz": 204}, "Zn": {"Vzz_1e21_V_per_m2": 8.48, "asymmetry": 0.0, "isotope": "67Zn", "quadrupole_coupling_size_MHz": 25.0, "highest_NQR_line_MHz": 7.51}}}, "ground_state": {"method": "r²SCAN", "program": "dft", "energy_above_hull_meV_per_atom": 50, "magnetic_order": "none"}, "notes_on_the_results": {"notes": ["By Löwdin's projections in the DFT code, Au's d orbitals hold 9.57 electrons, and dxy + dx²−y² − (dxz + dyz)/2 − dz² is −0.05, with z along the axis of Vzz. These counts move charge from anions to cations, so they compare only between sites with like neighbours, and to about 0.03 electron. A positive imbalance makes Vzz more positive, but uneven p orbitals, which aren't counted, often outweigh it.", "The gradient at Au is less sure than the known error says. Those of linear gold(I) were 11 to 38% too small, and those of square-planar gold(III) up to 1.9 mm/s off, most of all where the measured one is near zero.", "At Hf and Zn, a coarser mesh of k-points may change the gradient by up to a quarter, or by 0.04 × 10²¹ V/m² where it is small.", "The remaining notes are on the crystal's structure and ground state.", "The crystal lies 50 meV per atom above another structure of this formula, one from OQMD in space group P-62m."]}, "run_times": {"this_property": ["r²SCAN single point with electric field gradients (3 atoms, 23,125 k-points): 1.9 min on 4 vCPUs (Intel Xeon).", "r²SCAN single point with electric field gradients on a coarser k-mesh as a check (3 atoms, 8,748 k-points): 17 s on 4 vCPUs (Intel Xeon).", "r²SCAN single point (3 atoms, 4,950 k-points): 42 s on 4 vCPUs (Intel Xeon).", "Together these used 11 vCPU-minutes."]}}